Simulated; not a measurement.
{"formula": "Mg4AlSn", "space_group": "P4/mmm", "property": "relaxed structure and formation energy", "method": {"name": "r²SCAN", "program": "dft", "known_error": "On alloys and other crystals with few anions or none in our tests, it missed measured formation enthalpies by 0.05 eV per atom and volumes by 1.5% on average. Its competing phases and elements may have used any of our builds. Put on one zero, their energies agreed within 0.13 meV per atom in nine of ten, but about one magnetic run in fifty ended in another state."}, "notes": ["A learned potential took the relaxation's first steps, and DFT finished it. No distortion of lower symmetry was looked for, except any that an order of spins or orbitals brings, so the crystal may be unstable against one.", "The values with spin–orbit coupling rest on a further run, with no atom moved. All the others leave it out.", "The hull is built from a list of measured and predicted phases of these elements, in the same method. Most of those were relaxed by a learned potential and then loosely by DFT, which in a few left the potential's cell as it was.", "The states at the Fermi level are averaged over about 0.1 eV.", "The formation energy is relative to hcp Mg, fcc Al and grey Sn.", "Our list of phases has no other structure of this formula, so none was compared.", "r²SCAN puts grey tin, the reference for Sn, about 0.1 eV per atom too far below white tin, the metal (against the real difference in Mehl et al., arXiv:2010.07168). So a metal's formation energy can be about 0.1 eV too high for each Sn atom, as our fit to measured intermetallics also finds, with a wide scatter. That changes its energy above the hull only where elemental Sn is a competing phase."], "values": {"formation_energy_eV_per_atom": -0.049, "energy_above_hull_meV_per_atom": 89, "cohesive_energy_eV_per_atom": 2.33, "band_gap_eV": 0.0, "states_at_fermi_level_per_eV_per_atom": 0.33, "unenhanced_sommerfeld_coefficient_mJ_per_K2_per_mol_of_atoms": 0.78, "density_g_per_cm3": 2.68, "volume_Å3_per_atom": 25.05, "magnetic_order": "none", "formation_energy_with_spin_orbit_eV_per_atom": -0.049, "band_gap_with_spin_orbit_eV": 0.0, "states_at_fermi_level_with_spin_orbit_per_eV_per_atom": 0.33, "dimensions_of_bonding": 3, "is_polar": false, "nearest_neighbours_Å": {"Mg–Al": 2.87, "Mg–Sn": 2.93}, "neighbours": {"Mg": "2 Al at 2.87 Å, 2 Sn at 2.93 Å and 6 Mg (1 at 3.30, 4 at 3.33 and 1 at 3.48 Å)", "Al": "8 Mg at 2.87 Å [cube]", "Sn": "8 Mg at 2.93 Å [cube]"}, "lowest_mixture_of_other_formulas": [{"formula": "Mg2Sn", "space_group": "Fm-3m", "share_of_atoms": 0.5, "formation_energy_eV_per_atom": -0.26, "structure_is_from": "the Materials Project"}, {"formula": "Mg3Al2", "space_group": "P4_132", "share_of_atoms": 0.417, "formation_energy_eV_per_atom": -0.018, "structure_is_from": "OQMD"}, {"formula": "Mg", "share_of_atoms": 0.083}], "energy_above_that_mixture_meV_per_atom": 89}, "structure": {"cell": {"a": 4.707, "c": 6.785}, "sites": [["Mg", "4i", 0, 0.5, 0.2433], ["Al", "1a", 0, 0, 0], ["Sn", "1d", 0.5, 0.5, 0.5]], "relaxed_in": "r²SCAN", "before_relaxation": {"source": "a calculated one from the Alexandria database", "space_group": "P4/mmm", "cell": {"a": 4.737, "c": 6.798}, "sites": [["Mg", "4i", 0, 0.5, 0.2409], ["Al", "1a", 0, 0, 0], ["Sn", "1d", 0.5, 0.5, 0.5]]}}, "notes_on_the_results": {"notes": ["No lower state came from starting with parallel or opposed spins."]}, "run_times": {"relaxation_and_ground_state": ["The learned potential PET-MAD, first guess at the structure, which DFT may not use (6 atoms): 17 s on 4 vCPUs (AMD EPYC).", "r²SCAN single point, 10 runs: from 7 s (6 atoms, 216 k-points, light settings) to 19 s (12 atoms, 108 k-points, spin-polarised, light settings) on 4 vCPUs (Intel Xeon), summing to 2.4 min.", "r²SCAN relaxation (6 atoms, 256 k-points, 4 steps): 18 s on 4 vCPUs (Intel Xeon).", "r²SCAN relaxation (6 atoms, 576 k-points, 4 steps): 8 s on 16 vCPUs (Intel Xeon).", "r²SCAN single point with band energies (6 atoms, 294 k-points, bands at 157 k-points): 14 s on 4 vCPUs (Intel Xeon).", "r²SCAN single point with density of states (6 atoms, 108 k-points, 864-point k-mesh for the density of states): 14 s on 4 vCPUs (Intel Xeon).", "r²SCAN+SOC single point with density of states (6 atoms, 108 k-points, 864-point k-mesh for the density of states): 6 s on 16 vCPUs (AMD EPYC).", "Together these used 17 vCPU-minutes."]}}